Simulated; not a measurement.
{"formula": "Mo3Co2N", "space_group": "P4_132", "property": "dilute substitutional solute", "of": {"solute": "Fe"}, "method": {"name": "r²SCAN supercell, relaxed in a fixed cell and corrected for its strain", "program": "dft", "known_error": "In pure non-magnetic metals, plain r²SCAN missed 22 measured heats of solution by 0.13 eV on average and up to 0.5, 32 changes of volume by 0.6 Å³ and up to 3.8, with transition metals' the worst, and 18 bindings with a vacancy by 0.07 eV and up to 0.2, and all three heats at saturation were 0.3 to 0.7 eV too high; no compound was checked; no magnet was checked in this functional."}, "notes": ["One atom of Fe took the place of one of Co or Mo or N in a ferromagnetic supercell of 48 atoms that repeats every 9.4 Å, and the atoms were relaxed in the fixed cell. Each of three unlike sites was calculated.", "The remaining notes are on the crystal's structure and ground state.", "r²SCAN can give a metal moments that are too large, or that the real one lacks, and can choose the wrong order.", "r²SCAN puts the magnetic metals Cr, Fe and Co too low in energy beside many of their compounds, so this crystal's energy above the hull may be too high."], "caution": "Some of these results are doubtful; see the notes after them.", "structure": {"cell": {"a": 6.636}, "sites": [["Mo", "12d", 0.125, 0.2028, 0.4528], ["Co", "8c", 0.071, 0.071, 0.071], ["N", "4a", 0.375, 0.375, 0.375]], "relaxed_in": "r²SCAN", "starting_structure": "a measured one from the Crystallography Open Database"}, "values": {"replaces": "Co", "heat_of_solution_from_its_element_eV": -0.09, "chemical_potential_of_the_replaced_atom_for_that_heat_from_its_element_eV": 0.0, "heat_of_solution_at_saturation_eV": 0.35, "change_of_volume_Å3_per_solute_atom": 1.0, "solute_moment_μB": 2.9}, "ground_state": {"method": "r²SCAN", "program": "dft", "energy_above_hull_meV_per_atom": 35, "magnetic_order": "ferromagnetic"}, "notes_on_the_results": {"notes": ["Its heat of solution on Co is −0.09 eV, counted from ferromagnetic bcc Fe (space group Im-3m), so dissolving it gives off heat. By these energies the host lies above a mixture of other phases, and so can't grow in equilibrium. The conditions that those would set stand in for its growth, with a chemical potential, counted from the element at 0 K, of 0.00 eV for Co. The heat would be 0.56 eV on Mo and 4.13 eV on N. At saturation the heat on Co is 0.35 eV, with chemical potentials, counted from the elements at 0 K, of −0.44 eV for Fe and 0.00 eV for Co, in equilibrium with elemental Co and solid Fe₃Co₄ from Alexandria. That heat depends on how stable solid Fe₃Co₄ really is, for which only a predicted structure was used. The higher the heat at saturation, the less dissolves. The host lies 35 meV per atom above its competing phases of other formulas, and is taken as level with them for the chemical potentials, which is a convention: setting them by the host and some of those phases could move a heat by many times that much. r²SCAN puts the magnetic metal Fe too low in energy beside many of its compounds, so a heat that is counted from it may be some tenths of an eV too high, above all where the solute loses its moment.", "With the Fe on Co, relaxing moves the nearest atoms: 3 Co by 0.02 Å inwards; 9 Mo by 0.02 Å outwards. The Fe stays on the site, and as nearest neighbours has 3 Co at 2.43 Å and 9 Mo at 2.72 to 2.84 Å. By the cell's stress and the host's bulk modulus, each atom of Fe would swell the crystal by 1.0 Å³, or 8% of a mean atom's volume. The Fe has a moment of 2.85 μB, along the host's. It changes the crystal's net moment by +0.84 μB.", "On Mo the Fe would change the volume by −2.5 Å³, has a moment of 2.54 μB against the host's, and has 2 N at 2.04 Å. On N it would change the volume by +10.1 Å³, ends 0.88 Å off the site, has a moment of 0.49 μB against the host's, and has 4 Mo at 2.11 to 2.46 Å and 1 Co at 2.50 Å.", "No site between the atoms was calculated. Each cell was relaxed again after the Fe had been pushed 0.3 Å off its place, so that no symmetry could hold it. That lowered the cell's energy by 0.49 eV for the lone Fe on N, and the results above are for that form. A lower form may still have been missed. Zero-point motion and the entropy of vibrations are left out."]}, "run_times": {"this_property": ["Choice of a supercell: 1 s on 16 vCPUs (Intel Xeon).", "r²SCAN single point, 15 runs (spin-polarised): from 31 s (48 atoms, 3×3×3 k-mesh) to 12 min (48 atoms, 6×6×6 k-mesh) on 16 vCPUs, summing to 33 min.", "r²SCAN relaxation in a fixed cell, 11 runs (48 atoms, 3×3×3 k-mesh, spin-polarised): from 47 s (5 steps) to 4.5 min (12 steps) on 16 vCPUs, summing to 20 min.", "Together these used 14 vCPU-hours.", "Its runs, timed or not, include those on the perfect crystal, but not any shared ones behind its elements' energies and its competing phases."]}}